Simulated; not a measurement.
{"formula": "HfO2", "space_group": "Pca2_1", "property": "point defect", "of": {"defect": "F on O's site", "site": ["O", "4a", 0.133, 0.43, 0.3602]}, "method": {"name": "r²SCAN supercell at one k-point, searched from several starting structures in PBEsol, relaxed in VASP, given its energies by single points in our DFT code, corrected for its size, and set against HSE06's band edges, with VASP's changes of energy in a larger supercell of 192 atoms", "program": "VASP 6.6.1 for the supercells' structures, with our DFT code for their energies, our DFT code for the band edges and the permittivity, and pydefect 0.10.1 for the correction", "known_error": "Twenty donors' levels were 0.15 eV from measured ones on average, but the seven deeper than 0.1 eV were 0.4 off and the worst 1.4; formation energies were 0.5 eV off for Schottky and Frenkel pairs, nearly all in halides, and a like calculation of neutral oxygen vacancies was 0.8 eV off; those tests had no larger supercell. All those tests but the oxygen vacancies' had VASP's energies for the supercells, and not our DFT code's. The cells weren't relaxed again in our DFT code, which would usually change the energies only slightly. A capture's relaxation and emission peak are more sensitive to that."}, "notes": ["The remaining notes are on the crystal's structure and ground state.", "The gap in r²SCAN is typically 20 to 30% too narrow, by our tests."], "caution": "Some of these results are doubtful; see the notes after them.", "structure": {"cell": {"a": 5.247, "b": 5.031, "c": 5.06}, "sites": [["Hf", "4a", 0.0325, 0.233, 0], ["O", "4a", 0.133, 0.43, 0.3602], ["O", "4a", 0.2321, 0.9611, 0.7499]], "relaxed_in": "r²SCAN", "starting_structure": "a calculated one from the Materials Project"}, "values": {"host_band_gap_eV": 6.08, "stable_charges": [1, 0, -1], "transition_levels": [{"charges": "+1/0", "above_valence_band_eV": 5.4, "below_conduction_band_eV": 0.68, "kind": "electron localised at the defect"}, {"charges": "0/-1", "above_valence_band_eV": null, "below_conduction_band_eV": null}], "formation_energy_with_fermi_level_at_valence_band_top_eV": {"+1": -4.26, "0": 1.14, "-1": 6.61}, "formation_energy_with_fermi_level_in_mid_gap_eV": -1.22, "growth_for_these_energies": {"favours_the_defect": "most", "chemical_potentials_from_elements_at_0_K_eV": {"F": -5.07, "O": -5.64}, "in_equilibrium_with": ["solid HfF₄ from the Materials Project", "solid Hf₆O (structure by analogy)"]}, "unpaired_electrons": {"+1": 0, "0": 1, "-1": 0}, "capture_of_a_carrier": {"charge_before": 0, "captures": "hole", "zero_phonon_line_eV": 5.4, "relaxation_energy_eV": 1.05, "mean_phonon_energy_meV": 60, "huang_rhys_factor": 17.6, "classical_barrier_to_nonradiative_capture_eV": 4.49, "emission_peak_if_radiative_eV": 4.35, "emission_width_at_300_K_eV": 0.65}}, "ground_state": {"method": "r²SCAN", "program": "our DFT code", "energy_above_hull_meV_per_atom": 20, "magnetic_order": "none"}, "notes_on_the_results": {"notes": ["Charges from +1 to −1 were calculated, in a supercell of 96 atoms whose images lie 10.5 Å apart. There, at one mean-value k-point, away from Γ, VASP relaxed 27 defect structures with PBEsol, and then, with r²SCAN, the best at each charge that the defect held. A relaxation stops, often at its first step in the second functional, once it is predicted to gain under 4 meV more in the first or 8 meV in the second, and that gain is counted. One that runs out of steps may have up to 50 meV left. The size correction (after Kumagai and Oba) uses a static permittivity of 19 to 24 by axis. Each of two sites of O had its own search through the charges. The numbers here are for the site O1, on which the defect costs least in r²SCAN, to within 0.05 eV, at a charge of 0.", "Aligned by the mean electrostatic potential, HSE06's valence-band top lies 0.71 eV below r²SCAN's, and its conduction-band bottom 0.47 eV above r²SCAN's, whose gap is 4.90 eV with the supercell's settings. These values leave out spin–orbit coupling, which narrows the ground state's gap by 0.05 eV. Unless it is said below, a deep level stays put while those edges move, so its depth changes by that edge's shift.", "The formation energies and levels are from single points in our DFT code with r²SCAN, at the same k-point, on the structures that VASP relaxed: the perfect cell's and the defect's at charges of +1, 0 and −1, and also as the trapped electron distorts it. The elements' energies are our DFT code's too, as the chemical potentials are. The structures, the spins, the orbitals that decide which states count, the changes in the larger supercell and the relaxation that follows a capture are VASP's. So are r²SCAN's own gap and band edges above, and the energy by which the perfect crystal traps a carrier, which therefore compares only roughly with the energies here. Any other structure's energy is VASP's, plus the two codes' difference at the nearest of those charges.", "With r²SCAN, VASP also relaxed the states that are stable or nearly so in a larger supercell, of 192 atoms whose images lie 14.3 Å apart, and corrected them likewise. That changed their energies by 0.00 eV at +1, 0.00 eV at 0 with the electron trapped and +0.01 eV at −1. The results include those changes, while the structures, the relaxation that follows a capture and any other state's energy are the first cell's. Counting from the valence-band top, the first cell alone gave (+1/0) at 5.41 eV; (0/−1) unsettled at 5.45 eV.", "At the level (+1/0) the electron is localised on a pair of Hf that were 3.34 Å apart. Its energy is taken from the orbital that it fills, in the distorted cell with that orbital empty, since r²SCAN would spread it out, and moves with the conduction-band bottom from r²SCAN to HSE06. The level (0/−1) isn't settled, since if the localised electron comes out too deep, it comes out too near the conduction band. The crossing (+1/−1) doesn't depend on that, and lies 5.43 eV above the valence-band top.", "At a charge of +1, it has 3 Hf at 2.14 to 2.30 Å and 1 O at 2.48 Å, where O had 3 Hf at 2.03 to 2.14 Å and 1 O at 2.53 Å. At a charge of −1, it has 3 Hf at 2.13 to 2.41 Å and 3 O at 2.45 to 2.55 Å, where O had 3 Hf at 2.03 to 2.14 Å and 1 O at 2.72 Å, and lies 0.6 Å off the site. At a charge of 0 the defect has the localised electron. It is shared by two Hf, which close from 3.34 to 3.18 Å and hold 40% and 23% of its orbital.", "At a charge of 0 the defect can capture a hole from the valence-band top, which frees 5.40 eV. The atoms then move, by 2.6 amu^½ Å in mass-weighted distance, and give 1.05 eV to phonons, so the emission peaks at 4.35 eV. Of that relaxation, 0.29 eV is the correction for the cell's size, mostly for the ions' polarisation beyond it. The motion and its forces are only those within the cell. By the forces that set off that motion, the phonons' mean energy is 60 meV, and so the Huang–Rhys factor is 18. That makes the band 0.59 eV wide at half its height in the cold, and 0.65 eV at 300 K. The two states' parabolas cross 4.5 eV up, which is the classical barrier to capture without light. Any error in HSE06's gap passes into these energies. Stiff modes rule the phonons' mean energy, so the Huang–Rhys factor is a lower bound. The hole is taken from its band's edge, though by this method it first traps itself in this crystal, by 0.57 eV, which would lower the zero-phonon line by as much. In our tests in GaN, this method's emission peaks were 0.15 to 0.9 eV too low.", "The levels on the other site are only for information, and are from r²SCAN's energies in the first supercell, counted from HSE06's valence-band top. On O2 it costs 0.40 eV more in mid-gap, and has (+1/−1) at 5.29 eV.", "By this method an electron also traps itself in the perfect crystal, by 0.36 eV, so no more than the rest of its depth binds it to the defect.", "These numbers aren't settled, and are only for information. Counted from the valence-band top, the runs put the level (0/−1) at 5.46 eV.", "F₂ and O₂ are taken as no richer than at 1000 K and 1 bar, and all else is at 0 K. With the Fermi level less than 4.26 eV above the valence-band top its energy is below zero, so it would form until it had pushed the Fermi level back.", "The charge 0 is stable by only 0.03 eV, which is within this method's error, so it may not be stable at all. Only the nearest neighbours are listed, so longer bonds may be left out. An element's sites are numbered in the order in which the structure lists them. HSE06 often makes so wide a gap too narrow, by a few tenths of an eV or, in the widest, by over 2 eV, so levels may lie further from one edge or both than is given, and one just inside the true gap may be missed. The edges' error also passes into the formation energies of charged states, and of those with a shallow or localised carrier.", "The remaining notes are on the crystal's structure and ground state.", "The crystal lies 20 meV per atom above another structure of this formula, a measured one (COD 1528988) in space group P2_1/c."]}, "run_times": {"this_property": ["Our DFT code, r²SCAN single point, 6 runs: from 13 s (12 atoms, 96 k-points) to 3.2 min (96 atoms, 1 k-point, spin-polarised) on 4 vCPUs, summing to 8.8 min.", "Our DFT code, HSE06 single point with band energies (12 atoms, 36 k-points, bands at 10 k-points): 60 s on 16 vCPUs (AMD EPYC).", "Our DFT code, r²SCAN single point with band energies, 2 runs (12 atoms, 128 k-points): 17 s (bands at 4 k-points) and 42 s (bands at 18 k-points) on 4 vCPUs.", "Our DFT code, r²SCAN DFPT Γ-point phonons, permittivity and Born charges with their ground state (12 atoms, 96 k-points, further k-points of its own for the field's response): 32 s on 16 vCPUs (AMD EPYC).", "pydefect, finite-size charge corrections, 37 runs: 2 to 4 s each on 4 vCPUs, summing to 86 s.", "Its runs, timed or not, include those on the perfect crystal, and any on an element, but not those behind its hull of competing phases."]}}